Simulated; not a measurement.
{"step": "CHCHCH(O)CHCCC* + O* → CCHCH(O)CHCCC* + OH*", "face": "Ru(10-11)", "about": "Part of a network of reactions for the thermal atomic layer deposition of Ru on itself. The slab was cut from the crystal at rev-vdW-DF2's lattice (a = 2.711, c = 4.276 Å), and is 6.5 Å thick, with its lowest 50% of atoms held. In rev-vdW-DF2 its surface energy is 10% above that of the lowest face that was tried, (0001). In rev-vdW-DF2's tests of this slab with Cl, CO and an adatom, a finer k-mesh than the energies' moved an energy of adsorption by up to 0.02 eV (1.0%), a wider cell (where the site was the same) by 0.008 eV (0.4%), and more held layers by 0.09 eV (4.8%), where the percentages are of those energies' mean size.", "method": "Plane-wave PAW DFT in our DFT code. rev-vdW-DF2 made the structures and vibrations, from starts that learned potentials proposed, and r²SCAN+rVV10, optB88-vdW and RPBE are single points on those structures. optB88-vdW is close kin to rev-vdW-DF2, so their agreement shows little, and RPBE has no dispersion, so it binds large fragments too weakly. A star marks what is adsorbed. Each fragment is alone in its cell on a clean face, where a film that grows is crowded and rough. Energies are electronic, with no zero-point energy unless they say so. The slab is Ru56, with its lowest 28 atoms held, in a cell of 0.93 nm² by 22.5 Å, with a dipole correction. Its k-mesh is 2×2 shifted for structures and 3×3 for energies, which are extrapolated from a Gaussian smearing of 0.2 eV. Each energy had a search for lower electronic states. rev-vdW-DF2's also tested for a magnet, and the other methods have spin only where it found one. Wavenumbers are with the slab held still, so by the reduced mass the stretch of a bond to one of its atoms is too low, by up to about half where that atom is much the lighter. Reactants and products are each at their lowest found, and apart, from runs that aren't among those timed here. Atoms count as bonded within 1.22 times the sum of their covalent radii plus 0.1 Å, and hollows of different stacking aren't told apart.", "search": "The learned potential PET-MAD began 18 scans and 40 guesses with the bonds half made, and refined the lowest, which it also tried at 24 other places. Another learned potential climbed from 32 copies of the lowest tops. DFT tried 3 of the lowest paths, and a lower one may exist. Moves between sites and conformers are taken to be faster than the step. One calculator jumped between all these structures, which is the likely cause of any warning on its trajectory's energy.", "known_errors": ["Against 15 barriers of small molecules on Ru, Rh, Ir and NiAl, derived from measurements (three are those of functionals that match molecular beams, one of them RPBE), the mean absolute error was 0.41 eV (46% of the mean size) in rev-vdW-DF2, 0.50 (55%) in r²SCAN+rVV10, 0.35 (39%) in optB88-vdW and 0.16 (18%) in RPBE. On average rev-vdW-DF2 put the 7 from the gas 0.56 eV (77%) too low, the 5 splittings on the surface 0.29 eV (31%) too low and the 3 recombinations 0.28 eV (22%) too high. In rev-vdW-DF2, 29 differences between them of over 0.2 eV (0.87 on average) were 58% off, and 86% had the right sign. So rev-vdW-DF2 missed our pass mark (0.2 eV and 25%, with differences under 50% off and 85% right in sign). RPBE met it. Trends between faces are barely tested. No measured case had a halogen, a precursor or a large ligand, or was on Mo or a silicide.", "A random 162 steps were searched again on PET-MAD alone, about three times as hard and from another seed. In rev-vdW-DF2 its top was over 0.1 eV lower (about 14% of a typical barrier) in 24, and that much higher in 11. Only 10 of the lower ones were converged saddles that lead to the products, and those were at most 0.5 eV lower.", "As a test of the program alone, VASP made r²SCAN+rVV10 single points on the same structures for 1099 steps of smaller fragments without spin. Its barriers differed from our DFT code's by a mean 0.004 eV (0.6% of their mean size), and by at most 0.03."], "outcome": "The top is a saddle that was converged on DFT's forces, with a negative curvature along its mode. DFT relaxations from its two sides gave the structures before and after it. Those could stop at 0.05 eV/Å, so either may be a shelf and no true minimum.", "top_above_the_reactants_eV": {"rev-vdW-DF2": 1.67, "r²SCAN+rVV10": 1.76, "optB88-vdW": 1.54, "RPBE": 1.56, "range": "0.22 eV, 13% of their mean size (0.22 eV without RPBE)"}, "reaction_energy_eV": {"rev-vdW-DF2": -0.14, "r²SCAN+rVV10": -0.23, "optB88-vdW": -0.11, "RPBE": -0.09, "range": "0.14 eV, 98% of their mean size (0.12 eV without RPBE)", "signs": "agree"}, "rates": {"about": "By transition-state theory, at kT/h over the highest in free energy of the top and the two sides, with no tunnelling, diffusion or count of equivalent paths. Where two fragments meet, a constant is per site, and is to be multiplied by both coverages. The adsorbate's atoms vibrate harmonically on a rigid slab, with imaginary modes and those under 50 cm⁻¹ raised to that, which understates the entropy of what is loosely bound.", "°C": [200, 300, 400], "forward": {"rev-vdW-DF2_zero_point_change_to_the_top_eV": -0.09, "rev-vdW-DF2_prefactor_over_the_top_at_300_°C_per_s": "1.7e+13", "log10_rate_constant_per_s": {"rev-vdW-DF2": [-3.6, -0.6, 1.5], "r²SCAN+rVV10": [-4.6, -1.5, 0.8], "optB88-vdW": [-2.3, 0.5, 2.4], "RPBE": [-2.4, 0.4, 2.3], "range": [2.3, 2.0, 1.6], "range_without_RPBE": [2.3, 2.0, 1.6]}}, "backward": {"rev-vdW-DF2_zero_point_change_to_the_top_eV": -0.11, "rev-vdW-DF2_prefactor_over_the_top_at_300_°C_per_s": "6.4e+12", "log10_rate_constant_per_s": {"rev-vdW-DF2": [-5.3, -2.1, 0.1], "r²SCAN+rVV10": [-7.3, -3.8, -1.3], "optB88-vdW": [-3.7, -0.8, 1.2], "RPBE": [-3.6, -0.7, 1.3], "range": [3.7, 3.1, 2.6], "range_without_RPBE": [3.6, 3.0, 2.5]}}}, "in_rev-vdW-DF2": {"apart": {"CHCHCH(O)CHCCC*": "C to 4 Ru; C to 2 Ru (×2); C to 1 Ru (×2); O to 2 Ru; C to 3 Ru; H to 1 Ru", "O*": "O to 3 Ru", "CCHCH(O)CHCCC*": "C to 4 Ru (×2); C to 2 Ru (×2); C to 1 Ru (×2); O to 2 Ru", "OH*": "O to 3 Ru"}, "along_the_path": {"before": {"eV_against_the_top_on_the_structures_mesh": -0.37, "parting_C11–H12_Å": 1.1, "forming_H12–O13_Å": 2.05, "bonded": "C to 3 Ru; C to 2 Ru (×3); C to 1 Ru (×2); O to 1 Ru; O to 2 Ru"}, "top": {"eV_against_the_top_on_the_structures_mesh": 0.0, "parting_C11–H12_Å": 1.3, "forming_H12–O13_Å": 1.3, "bonded": "C to 3 Ru; C to 2 Ru (×3); C to 1 Ru (×2); O to 1 Ru; O to 2 Ru"}, "after": {"eV_against_the_top_on_the_structures_mesh": -0.6, "parting_C11–H12_Å": 2.32, "forming_H12–O13_Å": 0.98, "bonded": "C to 3 Ru; C to 2 Ru (×3); C to 1 Ru (×2); O to 1 Ru; O to 2 Ru"}}, "at_the_top": {"bonds_to_the_slab_Å": {"C1–Ru(s)": [2.05, 2.12, 2.14], "C2–Ru(s)": [2.3, 2.38], "C3–Ru(s)": [2.06, 2.14], "C4–Ru(s)": [2.18], "O8–Ru(s)": [1.98], "C9–Ru(s)": [2.29], "C11–Ru(s)": [1.94, 2.14], "O13–Ru(s)": [1.99, 1.99]}, "own_bonds_Å": {"C1–C2": 1.34, "C2–C3": 1.41, "C3–C4": 1.43, "C4–C6": 1.54, "C6–O8": 1.4, "C6–C9": 1.53, "C9–C11": 1.39, "C11–H12": 1.3}, "bader_charge_e": -2.36, "bader_charges_e": {"C1": -0.34, "C2": -0.34, "C3": -0.2, "C4": -0.09, "C6": 0.57, "O8": -0.97, "C9": -0.1, "C11": -0.5, "O13": -0.86}, "work_function_eV": {"clean": 5.2, "with_it": 4.82}, "d_band_centre_of_the_bonded_atoms_when_clean_eV": -1.38, "largest_move_of_a_slab_atom_Å": 0.24, "wavenumbers_cm-1": "1311i 155 170 248 262 294 299 323 332 337 343 410 444 459 495 499 515 537 575 641 680 802 821 853 864 955 1024 1146 1170 1174 1198 1235 1267 1334 1381 1602 2831 2966 2987", "structure_Å": "C1 0.00 0.00 1.28; C2 -1.33 -0.04 1.42; C3 -2.73 -0.05 1.55; C4 -3.56 0.96 2.14; H5 -3.06 1.67 2.82; C6 -5.08 0.94 2.36; H7 -5.29 0.73 3.44; O8 -5.79 -0.02 1.62; C9 -5.51 2.38 2.05; H10 -4.97 3.11 2.67; C11 -6.70 2.80 1.46; H12 -6.79 4.09 1.65; O13 -6.61 5.35 1.39; Ru(s) -0.46 1.39 -0.27; Ru(s) -0.49 -1.32 -0.30; Ru(s) 1.76 -0.01 0.23; Ru(s) -3.12 1.42 0.05; Ru(s) -3.19 -1.38 0.04; Ru(s) -5.43 0.01 -0.33; Ru(s) -5.35 2.74 -0.20; Ru(s) -8.08 2.78 0.10; Ru(s) -5.43 5.47 -0.21; Ru(s) -8.10 5.49 0.08"}}, "run_times": ["a search for a fragment's poses with the learned potential PET-MAD (68 atoms): 1,013 s on 16 vCPUs (Intel Xeon).", "a search for a step's saddles with the learned potential PET-MAD (69 atoms): 1,501 s on 16 vCPUs (AMD EPYC).", "rev-vdW-DF2 search for a saddle and its ends in our DFT code, with the learned potential PET-MAD choosing the steps, 2 runs (69 atoms): 451 to 454 s each on 16 vCPUs (Intel Xeon).", "rev-vdW-DF2 relaxation of a slab in our DFT code (56 atoms): 27 s on 16 vCPUs (AMD EPYC).", "rev-vdW-DF2 single point on a slab in our DFT code, with a search for lower electronic states, 3 runs (56 to 69 atoms): 19 to 290 s each on 16 vCPUs (AMD EPYC).", "r²SCAN+rVV10 single point on a slab in our DFT code, with a search for lower electronic states, 2 runs (56 to 69 atoms): 134 to 151 s each on 16 vCPUs (AMD EPYC).", "optB88-vdW single point on a slab in our DFT code, with a search for lower electronic states, 2 runs (56 to 69 atoms): 45 to 61 s each on 16 vCPUs (AMD EPYC, Intel Xeon).", "RPBE single point on a slab in our DFT code, with a search for lower electronic states, 2 runs (56 to 69 atoms): 47 to 65 s each on 16 vCPUs (AMD EPYC, Intel Xeon).", "searches for saddles and their ends with a learned potential, and not DFT (69 atoms): 15 s on one shared H100.", "rev-vdW-DF2 force constants of an adsorbate by finite differences in our DFT code, 3 runs (69 atoms): 272 to 600 s each on 16 vCPUs (AMD EPYC, Intel Xeon)."]}